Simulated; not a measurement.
{"material": "monolayer MoSe₂ on Ta(111)", "family": "contacts to monolayer semiconductors", "design": {"channel": "MoSe2", "contact": "Ta", "face": "(111)"}, "system": "monolayer MoSe₂ on Ta(111)", "channel": "MoSe₂", "contact": "Ta", "contact_structure": "bcc", "contact_face": "(111)", "method": "One unstrained sheet on a slab of the contact, relaxed in r²SCAN+rVV10 by our DFT code, with 0.1 eV of Gaussian smearing, from a structure that the learned potential PET-MAD had chosen and relaxed. The free sheet's HSE06 band edges, with spin–orbit shifts from r²SCAN in VASP, are placed by the electrostatic potential at the sheet's innermost atoms. The values are the cells' weighted mean.", "check_against_measurements": {"summary": "Against published spectra of 18 monolayers on clean conductors (such as those of Bruix et al.), hole barriers were 0.20 eV off (root mean square, and 0.64 at worst), and the change from one channel to another 0.13 eV off, while three monolayer transistors' electron barriers (Xing et al. and Liu et al.) were 0.16 to 0.63 eV under the calculated ones. The change from one contact to another is much less sure: in those spectra it was 0.23 eV off, no better than predicting no change (0.20), and in devices, mostly of thicker flakes that were calculated as one sheet, it was 0.34 eV off against 0.42, a gain that rests on one laboratory's series, with only 5 of 14 large calculated changes measured at half their size or more. One more measured contact gave no result, as its relaxation didn't settle. A later comparison, with one spectrum each of MoSSe, WSSe, PtTe₂, phosphorene, arsenene and PbI₂ (such as that of Sakano et al.), was worse: their hole barriers were 0.38 eV off (0.73 for phosphorene), and a change of channel 0.41 eV, against 0.73 for predicting none. Beyond those, only the dichalcogenides of Mo and W, PtSe₂, InSe and GaSe were compared. The other properties, the metallic compounds and most of the other contacts weren't.", "properties": {"electron barrier": {"bar": "missed, with an error of 0.23 eV in a change of contact in spectra, against 0.20 for predicting no change, though it met the bar in devices and, over all the spectra, for a change of channel", "least_change_taken_as_resolved": "0.45 eV"}, "hole barrier": {"bar": "missed, with an error of 0.23 eV in a change of contact in spectra, against 0.20 for predicting no change, though it met the bar in devices and, over all the spectra, for a change of channel", "least_change_taken_as_resolved": "0.45 eV"}}, "failed": {"a barrier's change between two contacts, against spectra": "an error in a change of 0.23 eV, against a bar of 0.40 and 0.20 for predicting no change, though it beat that against devices"}}, "limits": "This is an ideal, clean and static contact to an undoped sheet, unlike a metal that is evaporated straight onto one. The free sheet's edges are moved rigidly, which leaves out the contact's screening of the gap and the mixing of their states. Barriers read from transistors can be far lower. Only pure Fe, Co and Ni have spin, and no charge density wave is looked for, though a contact's free top layer can relax into one. The sheet can shift one thin slab's work function by up to about 0.3 eV.", "caution": "Some of these results are doubtful; see the notes after them.", "definitions": "The electron barrier is the sheet's conduction edge less the Fermi level, and the hole barrier the Fermi level less its valence edge. The spacing is between the two facing planes of atoms. The work of separation parts the two without letting either relax.", "free_sheet": {"structure": "2H", "lattice_A": [3.304, 3.304], "ionisation_energy_eV": 5.622, "electron_affinity_eV": 3.817}, "values": {"electron_barrier_eV": 0.726, "hole_barrier_eV": 1.08, "work_function_of_slab_underside_eV": 3.711, "vacuum_level_change_on_adding_sheet_eV": 0.746, "rigid_work_of_separation_J_per_m2": 1.867, "spacing_between_outer_planes_A": 2.045}, "cells": [{"contact_thickness": "8 planes", "contact_strains": [-0.0341, -0.0341], "area_A2": 122.88, "weight": 0.5, "values": {"electron_barrier_eV": 0.738, "hole_barrier_eV": 1.067, "work_function_of_slab_underside_eV": 3.759, "vacuum_level_change_on_adding_sheet_eV": 0.712, "rigid_work_of_separation_J_per_m2": 1.903, "spacing_between_outer_planes_A": 2.041}, "largest_force_eV_per_A": 0.016, "structure_from_learned_potential": {"cell_A": [[-3.304, 11.444, 0.0], [-8.259, -8.583, 0.0], [0.0, 0.0, 25.941]], "symbols": ["Mo", "Se", "Se", "Mo", "Se", "Se", "Mo", "Se", "Se", "Mo", "Se", "Se", "Mo", "Se", "Se", "Mo", "Se", "Se", "Mo", "Se", "Se", "Mo", "Se", "Se", "Mo", "Se", "Se", "Mo", "Se", "Se", "Mo", "Se", "Se", "Mo", "Se", "Se", "Mo", "Se", "Se", "Ta", "Ta", "Ta", "Ta", "Ta", "Ta", "Ta", "Ta", "Ta", "Ta", "Ta", "Ta", "Ta", "Ta", "Ta", "Ta", "Ta", "Ta", "Ta", "Ta", "Ta", "Ta", "Ta", "Ta", "Ta", "Ta", "Ta", "Ta", "Ta", "Ta", "Ta", "Ta", "Ta", "Ta", "Ta", "Ta", "Ta", "Ta", "Ta", "Ta", "Ta", "Ta", "Ta", "Ta", "Ta", "Ta", "Ta", "Ta", "Ta", "Ta", "Ta", "Ta", "Ta", "Ta", "Ta", "Ta"], "positions_A": [[-11.76, -2.202, 17.27], [-11.813, -0.279, 18.941], [-11.844, -0.288, 15.628], [-13.443, 0.722, 17.272], [-13.361, 2.664, 18.842], [-13.584, 2.427, 15.282], [-14.99, 3.611, 17.211], [-14.993, 5.472, 18.874], [-15.326, 5.345, 15.321], [-10.225, 0.749, 17.284], [-10.221, 2.666, 18.874], [-9.938, 2.448, 15.326], [-11.774, 3.319, 17.01], [-11.798, 5.447, 18.405], [-11.796, 5.451, 15.21], [-13.653, 6.491, 17.008], [-13.424, 8.193, 18.839], [-13.519, 8.512, 15.28], [-8.601, 3.598, 17.216], [-8.604, 5.484, 18.844], [-8.283, 5.409, 15.282], [-9.965, 6.53, 17.009], [-10.175, 8.203, 18.871], [-10.123, 8.557, 15.322], [-11.792, 9.135, 17.21], [-11.863, 11.083, 18.922], [-11.788, 11.202, 15.806], [-5.09, 3.573, 17.286], [-5.18, 5.465, 18.94], [-5.174, 5.497, 15.629], [-6.878, 6.376, 17.272], [-6.828, 8.292, 18.938], [-6.798, 8.27, 15.633], [-8.514, 9.157, 17.281], [-8.386, 11.152, 18.922], [-8.521, 11.161, 15.807], [-10.144, 12.126, 17.412], [-10.184, 14.129, 18.929], [-10.119, 14.011, 15.807], [-0.122, 0.143, 13.557], [-2.406, 3.717, 13.557], [-4.532, -0.378, 13.356], [-6.432, -4.68, 13.557], [-5.195, 7.359, 13.497], [-7.085, 3.216, 13.358], [-8.918, -0.794, 13.356], [-9.267, 1.797, 12.702], [-8.495, -5.996, 12.557], [-2.126, -1.478, 12.669], [-7.33, 5.845, 12.664], [-2.811, 6.259, 12.667], [-4.661, 2.222, 12.704], [-6.596, -1.98, 12.702], [-6.843, 0.681, 11.724], [-9.439, 4.36, 11.724], [-3.068, 8.856, 11.724], [-4.956, 4.768, 11.724], [-8.731, -3.406, 11.724], [-2.36, 1.09, 11.724], [-4.248, -2.997, 11.724], [-4.484, -0.409, 10.651], [-7.079, 3.27, 10.651], [-8.967, -0.817, 10.651], [-2.596, 3.678, 10.651], [-6.371, -4.496, 10.651], [0.0, 0.0, 10.651], [-5.192, 7.357, 10.651], [-2.124, -1.499, 9.736], [-4.72, 2.18, 9.736], [-6.607, -1.907, 9.736], [-8.495, -5.995, 9.736], [-7.315, 5.858, 9.736], [-9.203, 1.771, 9.736], [-2.832, 6.267, 9.736], [-3.068, 8.856, 8.611], [-2.36, 1.09, 8.611], [-4.248, -2.997, 8.611], [-9.439, 4.36, 8.611], [-4.956, 4.768, 8.611], [-6.843, 0.681, 8.611], [-8.731, -3.406, 8.611], [-8.967, -0.817, 7.817], [-3.304, 11.444, 7.817], [-5.192, 7.357, 7.817], [-7.079, 3.27, 7.817], [-2.596, 3.678, 7.817], [-4.484, -0.409, 7.817], [-6.371, -4.496, 7.817], [-6.607, -1.907, 7.0], [-9.203, 1.771, 7.0], [-2.832, 6.267, 7.0], [-4.72, 2.18, 7.0], [-8.495, -5.995, 7.0], [-2.124, -1.499, 7.0], [-7.315, 5.858, 7.0]]}, "structure_after_dft": {"cell_A": [[-3.304, 11.444, 0.0], [-8.259, -8.583, 0.0], [0.0, 0.0, 25.941]], "symbols": ["Mo", "Se", "Se", "Mo", "Se", "Se", "Mo", "Se", "Se", "Mo", "Se", "Se", "Mo", "Se", "Se", "Mo", "Se", "Se", "Mo", "Se", "Se", "Mo", "Se", "Se", "Mo", "Se", "Se", "Mo", "Se", "Se", "Mo", "Se", "Se", "Mo", "Se", "Se", "Mo", "Se", "Se", "Ta", "Ta", "Ta", "Ta", "Ta", "Ta", "Ta", "Ta", "Ta", "Ta", "Ta", "Ta", "Ta", "Ta", "Ta", "Ta", "Ta", "Ta", "Ta", "Ta", "Ta", "Ta", "Ta", "Ta", "Ta", "Ta", "Ta", "Ta", "Ta", "Ta", "Ta", "Ta", "Ta", "Ta", "Ta", "Ta", "Ta", "Ta", "Ta", "Ta", "Ta", "Ta", "Ta", "Ta", "Ta", "Ta", "Ta", "Ta", "Ta", "Ta", "Ta", "Ta", "Ta", "Ta", "Ta", "Ta"], "positions_A": [[-11.775, -2.185, 17.276], [-11.819, -0.276, 18.95], [-11.86, -0.293, 15.602], [-13.453, 0.705, 17.276], [-13.364, 2.665, 18.812], [-13.584, 2.404, 15.294], [-15.035, 3.586, 17.208], [-15.006, 5.467, 18.851], [-15.342, 5.343, 15.36], [-10.22, 0.727, 17.291], [-10.207, 2.664, 18.851], [-9.931, 2.435, 15.359], [-11.762, 3.396, 17.01], [-11.797, 5.451, 18.49], [-11.797, 5.451, 15.258], [-13.594, 6.449, 17.01], [-13.426, 8.202, 18.813], [-13.544, 8.521, 15.293], [-8.562, 3.579, 17.208], [-8.601, 5.487, 18.811], [-8.266, 5.428, 15.296], [-10.036, 6.51, 17.009], [-10.179, 8.222, 18.851], [-10.118, 8.576, 15.358], [-11.794, 9.186, 17.207], [-11.868, 11.105, 18.951], [-11.782, 11.236, 15.782], [-5.115, 3.585, 17.292], [-5.183, 5.473, 18.949], [-5.177, 5.516, 15.603], [-6.859, 6.39, 17.277], [-6.826, 8.296, 18.949], [-6.791, 8.269, 15.602], [-8.496, 9.18, 17.291], [-8.399, 11.145, 18.952], [-8.556, 11.155, 15.781], [-10.145, 12.128, 17.432], [-10.168, 14.13, 18.953], [-10.097, 13.99, 15.78], [-0.096, 0.093, 13.532], [-2.467, 3.715, 13.532], [-4.484, -0.37, 13.36], [-6.403, -4.626, 13.533], [-5.191, 7.358, 13.463], [-7.112, 3.25, 13.36], [-8.933, -0.836, 13.36], [-9.25, 1.781, 12.697], [-8.495, -5.994, 12.633], [-2.122, -1.481, 12.67], [-7.331, 5.852, 12.67], [-2.818, 6.257, 12.67], [-4.687, 2.216, 12.698], [-6.592, -1.953, 12.697], [-6.843, 0.681, 11.706], [-9.439, 4.36, 11.706], [-3.068, 8.856, 11.706], [-4.956, 4.768, 11.706], [-8.731, -3.406, 11.706], [-2.36, 1.09, 11.706], [-4.248, -2.997, 11.706], [-4.484, -0.409, 10.638], [-7.079, 3.27, 10.638], [-8.967, -0.817, 10.638], [-2.596, 3.678, 10.638], [-6.371, -4.496, 10.638], [0.0, 0.0, 10.638], [-5.192, 7.357, 10.638], [-2.124, -1.499, 9.764], [-4.72, 2.18, 9.764], [-6.607, -1.907, 9.764], [-8.495, -5.995, 9.764], [-7.315, 5.858, 9.764], [-9.203, 1.771, 9.764], [-2.832, 6.267, 9.764], [-3.068, 8.856, 8.628], [-2.36, 1.09, 8.628], [-4.248, -2.997, 8.628], [-9.439, 4.36, 8.628], [-4.956, 4.768, 8.628], [-6.843, 0.681, 8.628], [-8.731, -3.406, 8.628], [-8.967, -0.817, 7.8], [-3.304, 11.444, 7.8], [-5.192, 7.357, 7.8], [-7.079, 3.27, 7.8], [-2.596, 3.678, 7.8], [-4.484, -0.409, 7.8], [-6.371, -4.496, 7.8], [-6.607, -1.907, 7.049], [-9.203, 1.771, 7.049], [-2.832, 6.267, 7.049], [-4.72, 2.18, 7.049], [-8.495, -5.995, 7.049], [-2.124, -1.499, 7.049], [-7.315, 5.858, 7.049]]}}, {"contact_thickness": "9 planes", "contact_strains": [-0.0341, -0.0341], "area_A2": 122.88, "weight": 0.5, "values": {"electron_barrier_eV": 0.713, "hole_barrier_eV": 1.092, "work_function_of_slab_underside_eV": 3.663, "vacuum_level_change_on_adding_sheet_eV": 0.781, "rigid_work_of_separation_J_per_m2": 1.83, "spacing_between_outer_planes_A": 2.048}, "largest_force_eV_per_A": 0.019, "structure_from_learned_potential": {"cell_A": [[-3.304, 11.444, 0.0], [-8.259, -8.583, 0.0], [0.0, 0.0, 26.952]], "symbols": ["Mo", "Se", "Se", "Mo", "Se", "Se", "Mo", "Se", "Se", "Mo", "Se", "Se", "Mo", "Se", "Se", "Mo", "Se", "Se", "Mo", "Se", "Se", "Mo", "Se", "Se", "Mo", "Se", "Se", "Mo", "Se", "Se", "Mo", "Se", "Se", "Mo", "Se", "Se", "Mo", "Se", "Se", "Ta", "Ta", "Ta", "Ta", "Ta", "Ta", "Ta", "Ta", "Ta", "Ta", "Ta", "Ta", "Ta", "Ta", "Ta", "Ta", "Ta", "Ta", "Ta", "Ta", "Ta", "Ta", "Ta", "Ta", "Ta", "Ta", "Ta", "Ta", "Ta", "Ta", "Ta", "Ta", "Ta", "Ta", "Ta", "Ta", "Ta", "Ta", "Ta", "Ta", "Ta", "Ta", "Ta", "Ta", "Ta", "Ta", "Ta", "Ta", "Ta", "Ta", "Ta", "Ta", "Ta", "Ta", "Ta", "Ta", "Ta", "Ta", "Ta", "Ta", "Ta", "Ta", "Ta"], "positions_A": [[-9.566, 3.162, 18.299], [-9.658, 5.055, 19.95], [-9.65, 5.084, 16.64], [-11.356, 5.964, 18.281], [-11.307, 7.88, 19.948], [-11.28, 7.859, 16.644], [-12.995, 8.744, 18.294], [-12.865, 10.738, 19.938], [-13.002, 10.751, 16.827], [-7.98, 5.973, 18.28], [-8.034, 7.894, 19.952], [-8.063, 7.887, 16.637], [-9.664, 8.894, 18.282], [-9.581, 10.835, 19.854], [-9.808, 10.602, 16.296], [-11.21, 11.785, 18.226], [-11.212, 13.645, 19.89], [-11.544, 13.516, 16.332], [-6.447, 8.924, 18.296], [-6.442, 10.84, 19.887], [-6.158, 10.623, 16.336], [-7.995, 11.493, 18.023], [-8.017, 13.62, 19.419], [-8.017, 13.624, 16.219], [-9.872, 14.662, 18.022], [-9.645, 16.367, 19.851], [-9.735, 16.687, 16.295], [-3.062, 8.854, 18.431], [-3.099, 10.859, 19.944], [-3.034, 10.737, 16.825], [-4.821, 11.77, 18.23], [-4.821, 13.656, 19.855], [-4.502, 13.577, 16.293], [-6.185, 14.702, 18.021], [-6.395, 16.374, 19.885], [-6.345, 16.729, 16.332], [-8.01, 17.308, 18.225], [-8.087, 19.256, 19.938], [-8.008, 19.376, 16.824], [-0.005, -0.055, 14.374], [-2.659, 3.482, 14.582], [-4.61, -0.255, 14.583], [-6.375, -4.492, 14.52], [-5.139, 7.382, 14.371], [-6.876, 3.311, 14.582], [-9.015, -0.786, 14.371], [-9.143, 1.815, 13.693], [-8.509, -6.008, 13.652], [-2.188, -1.472, 13.692], [-7.294, 5.85, 13.656], [-2.819, 6.193, 13.693], [-4.719, 2.179, 13.547], [-6.608, -1.886, 13.657], [-6.843, 0.681, 12.729], [-9.439, 4.36, 12.729], [-3.068, 8.856, 12.729], [-4.956, 4.768, 12.729], [-8.731, -3.406, 12.729], [-2.36, 1.09, 12.729], [-4.248, -2.997, 12.729], [-4.484, -0.409, 11.665], [-7.079, 3.27, 11.665], [-8.967, -0.817, 11.665], [-2.596, 3.678, 11.665], [-6.371, -4.496, 11.665], [0.0, 0.0, 11.665], [-5.192, 7.357, 11.665], [-2.124, -1.499, 10.688], [-4.72, 2.18, 10.688], [-6.607, -1.907, 10.688], [-8.495, -5.995, 10.688], [-7.315, 5.858, 10.688], [-9.203, 1.771, 10.688], [-2.832, 6.267, 10.688], [-3.068, 8.856, 9.742], [-2.36, 1.09, 9.742], [-4.248, -2.997, 9.742], [-9.439, 4.36, 9.742], [-4.956, 4.768, 9.742], [-6.843, 0.681, 9.742], [-8.731, -3.406, 9.742], [-8.967, -0.817, 8.619], [-3.304, 11.444, 8.619], [-5.192, 7.357, 8.619], [-7.079, 3.27, 8.619], [-2.596, 3.678, 8.619], [-4.484, -0.409, 8.619], [-6.371, -4.496, 8.619], [-6.607, -1.907, 7.833], [-9.203, 1.771, 7.833], [-2.832, 6.267, 7.833], [-4.72, 2.18, 7.833], [-8.495, -5.995, 7.833], [-2.124, -1.499, 7.833], [-7.315, 5.858, 7.833], [-4.248, -2.997, 7.0], [-6.843, 0.681, 7.0], [-8.731, -3.406, 7.0], [-2.36, 1.09, 7.0], [-9.439, 4.36, 7.0], [-3.068, 8.856, 7.0], [-4.956, 4.768, 7.0]]}, "structure_after_dft": {"cell_A": [[-3.304, 11.444, 0.0], [-8.259, -8.583, 0.0], [0.0, 0.0, 26.952]], "symbols": ["Mo", "Se", "Se", "Mo", "Se", "Se", "Mo", "Se", "Se", "Mo", "Se", "Se", "Mo", "Se", "Se", "Mo", "Se", "Se", "Mo", "Se", "Se", "Mo", "Se", "Se", "Mo", "Se", "Se", "Mo", "Se", "Se", "Mo", "Se", "Se", "Mo", "Se", "Se", "Mo", "Se", "Se", "Ta", "Ta", "Ta", "Ta", "Ta", "Ta", "Ta", "Ta", "Ta", "Ta", "Ta", "Ta", "Ta", "Ta", "Ta", "Ta", "Ta", "Ta", "Ta", "Ta", "Ta", "Ta", "Ta", "Ta", "Ta", "Ta", "Ta", "Ta", "Ta", "Ta", "Ta", "Ta", "Ta", "Ta", "Ta", "Ta", "Ta", "Ta", "Ta", "Ta", "Ta", "Ta", "Ta", "Ta", "Ta", "Ta", "Ta", "Ta", "Ta", "Ta", "Ta", "Ta", "Ta", "Ta", "Ta", "Ta", "Ta", "Ta", "Ta", "Ta", "Ta", "Ta", "Ta"], "positions_A": [[-9.614, 3.181, 18.305], [-9.664, 5.064, 19.964], [-9.658, 5.106, 16.614], [-11.334, 5.984, 18.288], [-11.311, 7.886, 19.964], [-11.277, 7.858, 16.613], [-12.966, 8.782, 18.304], [-12.886, 10.74, 19.967], [-13.038, 10.748, 16.786], [-8.005, 5.995, 18.288], [-8.044, 7.9, 19.965], [-8.084, 7.884, 16.613], [-9.679, 8.871, 18.288], [-9.585, 10.834, 19.822], [-9.809, 10.58, 16.303], [-11.262, 11.746, 18.224], [-11.23, 13.643, 19.851], [-11.553, 13.526, 16.395], [-6.441, 8.886, 18.304], [-6.432, 10.838, 19.851], [-6.168, 10.616, 16.393], [-7.992, 11.584, 18.013], [-8.021, 13.626, 19.503], [-8.021, 13.625, 16.25], [-9.804, 14.622, 18.014], [-9.657, 16.376, 19.822], [-9.766, 16.695, 16.301], [-3.065, 8.86, 18.441], [-3.09, 10.856, 19.969], [-3.02, 10.72, 16.784], [-4.772, 11.757, 18.224], [-4.822, 13.667, 19.82], [-4.491, 13.6, 16.304], [-6.268, 14.672, 18.013], [-6.402, 16.396, 19.851], [-6.342, 16.735, 16.392], [-8.029, 17.369, 18.223], [-8.088, 19.28, 19.966], [-8.005, 19.408, 16.786], [-0.014, -0.026, 14.357], [-2.631, 3.552, 14.549], [-4.574, -0.315, 14.549], [-6.371, -4.495, 14.466], [-5.162, 7.358, 14.359], [-6.953, 3.301, 14.548], [-8.983, -0.792, 14.358], [-9.16, 1.811, 13.68], [-8.521, -5.999, 13.655], [-2.18, -1.481, 13.68], [-7.298, 5.838, 13.655], [-2.819, 6.21, 13.68], [-4.719, 2.18, 13.612], [-6.598, -1.882, 13.655], [-6.843, 0.681, 12.762], [-9.439, 4.36, 12.762], [-3.068, 8.856, 12.762], [-4.956, 4.768, 12.762], [-8.731, -3.406, 12.762], [-2.36, 1.09, 12.762], [-4.248, -2.997, 12.762], [-4.484, -0.409, 11.618], [-7.079, 3.27, 11.618], [-8.967, -0.817, 11.618], [-2.596, 3.678, 11.618], [-6.371, -4.496, 11.618], [0.0, 0.0, 11.618], [-5.192, 7.357, 11.618], [-2.124, -1.499, 10.698], [-4.72, 2.18, 10.698], [-6.607, -1.907, 10.698], [-8.495, -5.995, 10.698], [-7.315, 5.858, 10.698], [-9.203, 1.771, 10.698], [-2.832, 6.267, 10.698], [-3.068, 8.856, 9.781], [-2.36, 1.09, 9.781], [-4.248, -2.997, 9.781], [-9.439, 4.36, 9.781], [-4.956, 4.768, 9.781], [-6.843, 0.681, 9.781], [-8.731, -3.406, 9.781], [-8.967, -0.817, 8.634], [-3.304, 11.444, 8.634], [-5.192, 7.357, 8.634], [-7.079, 3.27, 8.634], [-2.596, 3.678, 8.634], [-4.484, -0.409, 8.634], [-6.371, -4.496, 8.634], [-6.607, -1.907, 7.829], [-9.203, 1.771, 7.829], [-2.832, 6.267, 7.829], [-4.72, 2.18, 7.829], [-8.495, -5.995, 7.829], [-2.124, -1.499, 7.829], [-7.315, 5.858, 7.829], [-4.248, -2.997, 7.038], [-6.843, 0.681, 7.038], [-8.731, -3.406, 7.038], [-2.36, 1.09, 7.038], [-9.439, 4.36, 7.038], [-3.068, 8.856, 7.038], [-4.956, 4.768, 7.038]]}}], "notes_on_the_results": {"notes": ["in the first cell, the atoms of the sheet's lowest plane lie from 1.81 to 2.33 Å over the contact's top plane, and the barriers are means over places that differ by up to 0.30 eV", "in the second cell, the atoms of the sheet's lowest plane lie from 1.79 to 2.33 Å over the contact's top plane, and the barriers are means over places that differ by up to 0.30 eV", "the sheet is chemically bound, by over 1 J/m², so mixed states may lie in its gap, and the barriers only say where the free sheet's edges would lie"]}, "run_times": ["starting structure from the learned potential PET-MAD, 2 runs (95 to 102 atoms): 60 to 88 s each on 16 vCPUs (AMD EPYC).", "r²SCAN+rVV10 relaxation in our DFT code (95 atoms): 1,365 s on 16 vCPUs (Intel Xeon).", "r²SCAN+rVV10 single point in our DFT code, 2 runs (95 to 102 atoms): 131 to 187 s each on 60 vCPUs (AMD EPYC).", "r²SCAN+rVV10 single points on the whole and its two parts in our DFT code (95 atoms): 423 s on 16 vCPUs (AMD EPYC).", "r²SCAN+rVV10 relaxation in our DFT code (102 atoms): 503 s on 60 vCPUs (AMD EPYC).", "r²SCAN+rVV10 single points on the whole and its two parts in our DFT code (102 atoms): 166 s on 60 vCPUs (AMD EPYC)."]}